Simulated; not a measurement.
{"formula": "YRh3Ge2", "space_group": "P6/mmm", "property": "relaxed structure and formation energy", "method": {"name": "r²SCAN", "program": "dft", "known_error": "On alloys and other crystals with few anions or none in our tests, it missed measured formation enthalpies by 0.05 eV per atom and volumes by 1.5% on average. Its competing phases and elements may have used any of our builds. Put on one zero, their energies agreed within 0.13 meV per atom in nine of ten, but about one magnetic run in fifty ended in another state."}, "notes": ["A learned potential took the relaxation's first steps, and DFT finished it. No distortion of lower symmetry was looked for, except any that an order of spins or orbitals brings, so the crystal may be unstable against one.", "The hull is built from a list of measured and predicted phases of these elements, in the same method. Most of those were relaxed by a learned potential and then loosely by DFT, which in a few left the potential's cell as it was.", "In our tests the cohesive energies of 22 transition metals missed by 0.4 eV per atom on average, and a compound carries its elements' errors in proportion.", "The states at the Fermi level are averaged over about 0.1 eV.", "The formation energy is relative to hcp Y (ferromagnetic in r²SCAN, unlike the real metal; the moments lower that metal by about 40 meV per Y atom), fcc Rh and diamond Ge."], "structure": {"cell": {"a": 5.56, "c": 3.76}, "sites": [["Y", "1a", 0, 0, 0], ["Rh", "3g", 0.5, 0, 0.5], ["Ge", "2c", "1/3", "2/3", 0]], "relaxed_in": "r²SCAN", "before_relaxation": {"source": "a calculated one from the Open Quantum Materials Database", "space_group": "P6/mmm", "cell": {"a": 5.592, "c": 3.812}, "sites": [["Y", "1a", 0, 0, 0], ["Rh", "3g", 0.5, 0, 0.5], ["Ge", "2c", "1/3", "2/3", 0]]}}, "values": {"formation_energy_eV_per_atom": -0.858, "energy_above_hull_meV_per_atom": 25, "cohesive_energy_eV_per_atom": 5.56, "band_gap_eV": 0.0, "states_at_fermi_level_per_eV_per_atom": 0.25, "unenhanced_sommerfeld_coefficient_mJ_per_K2_per_mol_of_atoms": 0.6, "density_g_per_cm3": 8.95, "volume_Å3_per_atom": 16.78, "magnetic_order": "none", "dimensions_of_bonding": 3, "is_polar": false, "nearest_neighbours_Å": {"Rh–Ge": 2.47, "Y–Ge": 3.21}, "neighbours": {"Y": "6 Ge at 3.21 Å, 12 Rh at 3.36 Å and 2 Y at 3.76 Å", "Rh": "4 Ge at 2.47 Å, 4 Rh at 2.78 Å and 4 Y at 3.36 Å", "Ge": "6 Rh at 2.47 Å, 3 Y at 3.21 Å and 3 Ge at 3.21 Å"}, "lowest_mixture_of_other_formulas": [{"formula": "YRh6Ge4", "space_group": "P-6m2", "share_of_atoms": 0.423, "formation_energy_eV_per_atom": -0.78, "structure_is_by_analogy": true}, {"formula": "Y3Rh7Ge4", "space_group": "C2/m", "share_of_atoms": 0.359, "formation_energy_eV_per_atom": -0.919, "structure_is_from": "Alexandria"}, {"formula": "Y4Rh7Ge6", "space_group": "Im-3m", "share_of_atoms": 0.218, "formation_energy_eV_per_atom": -1.001, "structure_is_by_analogy": true}], "energy_above_that_mixture_meV_per_atom": 20}, "notes_on_the_results": {"notes": ["The crystal lies 25 meV per atom above another structure of this formula, one built by analogy with a form of YRh₃Si₂, in space group Imma. That structure has a formation energy of −0.883 eV per atom and 16.7 Å³ per atom, and is listed with 12 atoms in its primitive cell. On its own mesh of k-points, that structure's gap is zero in r²SCAN.", "No lower state came from starting with parallel spins."]}, "run_times": {"relaxation_and_ground_state": ["The learned potential PET-MAD, first guess at the structure, which DFT may not use (6 atoms): 12 s on 4 vCPUs (AMD EPYC).", "r²SCAN single point, 5 runs (6 atoms): from 6 s (490 k-points, light settings) to 11 s (490 k-points, spin-polarised, light settings) on 4 vCPUs, summing to 42 s.", "r²SCAN relaxation (6 atoms, 490 k-points, 4 steps): 15 s on 4 vCPUs (AMD EPYC).", "r²SCAN relaxation (6 atoms, 1,053 k-points, 3 steps): 7 s on 16 vCPUs (AMD EPYC).", "r²SCAN single point with band energies (6 atoms, 539 k-points, bands at 190 k-points): 10 s on 4 vCPUs (AMD EPYC).", "Together these used 7.1 vCPU-minutes."]}}